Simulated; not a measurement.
{"formula": "Mn3Pt7", "space_group": "C2/m", "property": "Bader charges", "method": {"name": "r²SCAN, with Bader's analysis of the density", "program": "our DFT code", "known_error": "In our tests on over 100 crystals, our DFT code's and VASP's mean charges of an element differed by 0.01 e in the median, and by about 0.3 e at most, in perchlorates, where our DFT code's match a calculation with all the electrons."}, "notes": ["Sites are numbered by element in the order of the structure's list, and are given only where an element's atoms differ by 0.05 e or more.", "A Bader charge is not an oxidation state: in a salt it's usually smaller, and in an alloy it also counts how the atoms share the space.", "Our own script averages the atoms' charges, and gives any maximum of the density on a bond between two like atoms of a non-metal or metalloid to those atoms.", "Electrons between the atoms, as in an electride, count as an atom's unless the density has a maximum there.", "The values leave out spin–orbit coupling.", "The remaining notes are on the crystal's structure and ground state.", "r²SCAN can give a metal moments that are too large, or that the real one lacks, and can choose the wrong order."], "values": {"mean_charges_e": {"Mn": 1.07, "Pt": -0.46}, "charges_of_unlike_sites_e": {"Mn1": 1.12, "Mn2": 1.04, "Pt1": -0.39, "Pt2": -0.52, "Pt3": -0.5, "Pt4": -0.38}, "mean_basin_volumes_Å3": {"Mn": 9.8, "Pt": 17.1}}, "structure": {"cell": {"a": 14.162, "b": 3.913, "c": 5.518, "beta": 102.01}, "sites": [["Mn", "2a", 0, 0, 0], ["Mn", "4i", 0.1982, 0, 0.6058], ["Pt", "2c", 0, 0, 0.5], ["Pt", "4i", 0.2011, 0, 0.1067], ["Pt", "4i", 0.3967, 0, 0.695], ["Pt", "4i", 0.4007, 0, 0.1978]], "relaxed_in": "r²SCAN", "starting_structure": "a calculated one from the Alexandria database"}, "ground_state": {"method": "r²SCAN", "program": "our DFT code", "energy_above_hull_meV_per_atom": 21, "magnetic_order": "antiferromagnetic"}, "run_times": {"this_property": ["Our DFT code, r²SCAN single point with Bader charges (20 atoms, 324 k-points, spin-polarised): 2.1 min on 16 vCPUs (AMD EPYC)."]}}